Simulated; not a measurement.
{"formula": "MnInTaO6", "space_group": "P4_2nm", "property": "magnetic ordering temperature, exchange couplings and magnons", "method": {"name": "r²SCAN+U (U = 1.7 eV on Mn) fit to collinear orders' energies, with a classical Monte Carlo", "program": "The DFT code and UppASD 6.0.2", "known_error": "On oxides and fluorides with a U it was mostly too low, and came within a quarter of the measured ordering temperature for 7 of 9 in our first test but only 1 of 11 in a second, where it gave 0.1 to 2 times the measured one, and it was far too high for a ferromagnetic iodide."}, "notes": ["The couplings are from the energies of collinear orders, with the relaxed crystal held. 14 runs were made, in cells of up to 36 atoms. The k-meshes have 24 to 75 points.", "The magnons are from linear spin-wave theory without anisotropy.", "The Curie–Weiss temperature is much rougher than an ordering temperature, and can have the wrong sign where couplings compete.", "A coupling's neighbours are the number of such pairs that an atom of its first site has, on average.", "With the same couplings, quantum spins S would have mean-field and Curie–Weiss temperatures (S + 1)/S times as large as these classical ones.", "With a U the couplings and magnons may still be too strong. Classical spins order too low, which can hide that in the temperature.", "The values leave out spin–orbit coupling.", "The remaining notes are on the crystal's structure and ground state.", "In our tests on oxides, the gap in r²SCAN with a U missed measured ones by 0.5 eV on average, and was about as often too wide as too narrow.", "r²SCAN+U can choose the wrong magnetic order, or give one to a crystal that really has none."], "structure": {"cell": {"a": 4.682, "c": 9.207}, "sites": [["Mn", "2a", 0, 0, 0], ["In", "2a", 0, 0, 0.3323], ["Ta", "2a", 0, 0, 0.6637], ["O", "4c", 0.1802, 0.1802, 0.8382], ["O", "4c", 0.1996, 0.1996, 0.1505], ["O", "4c", 0.2125, 0.2125, 0.5139]], "relaxed_in": "r²SCAN+U (U = 1.7 eV on Mn)", "starting_structure": "a calculated one from the Alexandria database"}, "values": {"neel_temperature_K": 24, "mean_field_temperature_K": 31, "curie_weiss_temperature_K": 8.8, "model_keeps_the_order": true, "magnon_bandwidth_meV": 7.4, "fastest_magnon_speed_km_per_s": 1.5, "mean_spins_with_what_they_induce_μB": {"Mn": 3.0}, "chief_couplings": [{"pair": "Mn–Mn", "distance_Å": 4.68, "neighbours": 4, "spins": "opposed", "J_meV": -1.09}, {"pair": "Mn–Mn", "distance_Å": 5.67, "neighbours": 4, "spins": "parallel", "J_meV": 1.18}, {"pair": "Mn–Mn", "distance_Å": 5.67, "neighbours": 4, "spins": "opposed", "J_meV": 0.36}, {"pair": "Mn–Mn", "distance_Å": 6.62, "neighbours": 2, "spins": "parallel", "J_meV": 0.22}]}, "ground_state": {"method": "r²SCAN+U", "program": "dft", "energy_above_hull_meV_per_atom": 62, "magnetic_order": "antiferromagnetic"}, "notes_on_the_results": {"notes": ["They are fitted to E = −Σ J e·e over pairs of unit vectors, so a positive J favours parallel spins. There are 5 couplings, out to 9.2 Å, which take in those of longer bonds. Of the couplings, 1 is too small to tell from none, and taken as none. The fit has no separate term for 3 bonds within that reach, the shortest at 6.62 Å, so their couplings are either missing or taken in by others. The fit misses the energies by 0.01 meV per spin, where those energies span 9.1 meV per spin.", "All of one atom's couplings add up to: Mn +8.08 meV. In such a sum each counts as positive where it favours this order. In the model, parallel spins lie 2.9 meV per spin above this order, with the structure held.", "In the model this order is stable against every small turn, so no spiral, canting or other order lies lower."]}, "run_times": {"this_property": ["r²SCAN+U single point, 9 runs (spin-polarised): from 25 s (18 atoms, 75 k-points) to 56 s (36 atoms, 32 k-points) on 4 vCPUs (AMD EPYC), summing to 6.2 min.", "r²SCAN+U single point, 5 runs (36 atoms, spin-polarised): from 18 s (32 k-points) to 22 s (24 k-points) on 16 vCPUs (AMD EPYC), summing to 1.7 min.", "UppASD, classical Heisenberg Monte Carlo temperature scan with the model's ground state and spin waves (4 spins and 28 couplings per cell, supercells of some thousands of spins): 32 s on 16 vCPUs (AMD EPYC).", "Together these used 60 vCPU-minutes."]}}